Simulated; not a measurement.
{"series": "Core levels after adsorption of CO on hydroxylated amorphous oxides", "what_changes": "the oxide", "about": "These values are gathered from the members' own records, and the series may have further members that aren't given here. A pair of members is compared in the methods that have both. The methods disagree on it if two put it in opposite orders, each by more than any stated margin, and it's otherwise too close to tell if one is within that margin. Signs are counted likewise. A percentage is null where the mean size is within the margin. Agreement between methods doesn't show that they're right.", "quantities": [{"quantity": "O 1s binding energy from the clean face's vacuum level, in eV", "methods_and_checks": ["Plane-wave PAW DFT in VASP 6.6.1, as the difference of total energies with and without a core hole, corrected on a surface for the hole's periodic images. Each functional takes the same structure, which r²SCAN+rVV10 in our DFT code relaxed, mostly from a learned potential's proposal. Each element's binding energies are tied to one measured line, so the functionals' agreement on their size shows little, and it's their changes between members that test them. The runs have a frozen core, and on our test molecules r²SCAN's 2p shifts of Al, Si, P and S were on average 6 to 7% larger than all-electron PySCF's, by up to 0.6 eV, and some metals' were off by as large a share or more. A small shift whose initial- and final-state parts nearly cancel can be off by a larger one. A member with unlike atoms of an element gives the sort that its note names. Unless the quantity names an element, that atom can be of another element from one member to the next, as the one that binds comes first. Outside metals each face has its own zero, its vacuum level, so a change of binding energy between faces includes that of their potentials, and spectra wouldn't show it as it stands. Members can differ in their site and coverage, and their own records have the known errors."], "members": [{"member": "amorphous InGaZnO₄ with 6.9 OH per nm²", "note": "1s of O in CO, bonded to C; its sort is unchecked against measurements", "r²SCAN": 536.29, "HSE06": 536.3, "PBEsol": 536.34}, {"member": "amorphous HfO₂ with 6.7 OH per nm²", "note": "1s of O in CO, bonded to C; its own record has a doubt; its sort is unchecked against measurements. Its energy was slow to settle, probably as electrons drifted into a level that the hole pulls down, so every functional's value may include some or all of that transfer.", "r²SCAN": 539.96, "HSE06": 540.34, "PBEsol": 539.81}], "agreement": {"margin": 0.1, "all methods": {"on_each_member's_sign": {"agree": 2, "disagree": 0}, "on_each_pair's_order": {"agree": 1, "disagree": 0}}, "HSE06 against r²SCAN": {"on_each_member's_sign": {"agree": 2, "disagree": 0}, "on_each_pair's_order": {"agree": 1, "disagree": 0}, "mean_difference": 0.195, "mean_absolute_difference_as_percent_of_the_mean_size": 0.0, "mean_absolute_difference_in_changes_between_members_as_percent_of_their_mean_size": 10.1}, "PBEsol against r²SCAN": {"on_each_member's_sign": {"agree": 2, "disagree": 0}, "on_each_pair's_order": {"agree": 1, "disagree": 0}, "mean_difference": -0.05, "mean_absolute_difference_as_percent_of_the_mean_size": 0.0, "mean_absolute_difference_in_changes_between_members_as_percent_of_their_mean_size": 5.4}}}, {"quantity": "shift from free CO's O bonded to C, in eV", "methods_and_checks": ["Plane-wave PAW DFT in VASP 6.6.1, as the difference of total energies with and without a core hole, corrected on a surface for the hole's periodic images. Each functional takes the same structure, which r²SCAN+rVV10 in our DFT code relaxed, mostly from a learned potential's proposal. Each element's binding energies are tied to one measured line, so the functionals' agreement on their size shows little, and it's their changes between members that test them. The runs have a frozen core, and on our test molecules r²SCAN's 2p shifts of Al, Si, P and S were on average 6 to 7% larger than all-electron PySCF's, by up to 0.6 eV, and some metals' were off by as large a share or more. A small shift whose initial- and final-state parts nearly cancel can be off by a larger one. A member with unlike atoms of an element gives the sort that its note names. Unless the quantity names an element, that atom can be of another element from one member to the next, as the one that binds comes first. Outside metals each face has its own zero, its vacuum level, so a change of binding energy between faces includes that of their potentials, and spectra wouldn't show it as it stands. Members can differ in their site and coverage, and their own records have the known errors."], "members": [{"member": "amorphous InGaZnO₄ with 6.9 OH per nm²", "note": "1s of O in CO, bonded to C; counted from free CO's O bonded to C; its sort is unchecked against measurements", "r²SCAN": -6.36, "HSE06": -6.31, "PBEsol": -6.4}, {"member": "amorphous HfO₂ with 6.7 OH per nm²", "note": "1s of O in CO, bonded to C; counted from free CO's O bonded to C; its own record has a doubt; its sort is unchecked against measurements. Its energy was slow to settle, probably as electrons drifted into a level that the hole pulls down, so every functional's value may include some or all of that transfer.", "r²SCAN": -2.69, "HSE06": -2.27, "PBEsol": -2.93}], "agreement": {"margin": 0.1, "all methods": {"on_each_member's_sign": {"agree": 2, "disagree": 0}, "on_each_pair's_order": {"agree": 1, "disagree": 0}}, "HSE06 against r²SCAN": {"on_each_member's_sign": {"agree": 2, "disagree": 0}, "on_each_pair's_order": {"agree": 1, "disagree": 0}, "mean_difference": 0.235, "mean_absolute_difference_as_percent_of_the_mean_size": 5.2, "mean_absolute_difference_in_changes_between_members_as_percent_of_their_mean_size": 10.1}, "PBEsol against r²SCAN": {"on_each_member's_sign": {"agree": 2, "disagree": 0}, "on_each_pair's_order": {"agree": 1, "disagree": 0}, "mean_difference": -0.14, "mean_absolute_difference_as_percent_of_the_mean_size": 3.1, "mean_absolute_difference_in_changes_between_members_as_percent_of_their_mean_size": 5.4}}}, {"quantity": "shift from the substrate's own line, of a surface atom that the species has changed, in eV", "methods_and_checks": ["Plane-wave PAW DFT in VASP 6.6.1, as the difference of total energies with and without a core hole, corrected on a surface for the hole's periodic images. Each functional takes the same structure, which r²SCAN+rVV10 in our DFT code relaxed, mostly from a learned potential's proposal. Each element's binding energies are tied to one measured line, so the functionals' agreement on their size shows little, and it's their changes between members that test them. The runs have a frozen core, and on our test molecules r²SCAN's 2p shifts of Al, Si, P and S were on average 6 to 7% larger than all-electron PySCF's, by up to 0.6 eV, and some metals' were off by as large a share or more. A small shift whose initial- and final-state parts nearly cancel can be off by a larger one. A member with unlike atoms of an element gives the sort that its note names. Unless the quantity names an element, that atom can be of another element from one member to the next, as the one that binds comes first. Outside metals each face has its own zero, its vacuum level, so a change of binding energy between faces includes that of their potentials, and spectra wouldn't show it as it stands. Members can differ in their site and coverage, and their own records have the known errors."], "members": [{"member": "amorphous InGaZnO₄ with 6.9 OH per nm²", "note": "2p3/2 of surface Ga bonded to 3 O, and to C of the species; its sort is unchecked against measurements", "r²SCAN": 0.31, "HSE06": 0.3, "PBEsol": 0.33}, {"member": "amorphous HfO₂ with 6.7 OH per nm²", "note": "4f7/2 of surface Hf bonded to 6 O, and to C of the species; its sort is unchecked against measurements", "r²SCAN": 0.29, "HSE06": 0.31, "PBEsol": 0.26}], "agreement": {"margin": 0.1, "all methods": {"on_each_member's_sign": {"agree": 2, "disagree": 0}, "on_each_pair's_order": {"agree": 0, "disagree": 0, "too_close_to_tell": 1}}, "HSE06 against r²SCAN": {"on_each_member's_sign": {"agree": 2, "disagree": 0}, "on_each_pair's_order": {"agree": 0, "disagree": 0, "too_close_to_tell": 1}, "mean_difference": 0.005, "mean_absolute_difference_as_percent_of_the_mean_size": 5.0, "mean_absolute_difference_in_changes_between_members_as_percent_of_their_mean_size": null}, "PBEsol against r²SCAN": {"on_each_member's_sign": {"agree": 2, "disagree": 0}, "on_each_pair's_order": {"agree": 0, "disagree": 0, "too_close_to_tell": 1}, "mean_difference": -0.005, "mean_absolute_difference_as_percent_of_the_mean_size": 8.3, "mean_absolute_difference_in_changes_between_members_as_percent_of_their_mean_size": null}}}]}